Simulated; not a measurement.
{"formula": "Ta2V3Ga", "space_group": "R-3m", "property": "optical response and colour of a metal", "method": {"name": "r²SCAN", "program": "dft", "known_error": "In our tests on 21 metals, its reflectance near 633 nm missed the measured one by 4 percentage points in the median, but by 19 to 28 in copper, TiN and AuAl₂, and in an earlier test by 38 in VN."}, "notes": ["The spectrum is that of independent particles, without local fields or spin–orbit coupling. The free electrons' damping isn't calculated, but taken as 0.1 eV. The transitions between bands are smeared by 0.1 eV, and their lifetimes, which would smooth peaks and dips, are left out.", "A reflectance is a flat surface's at normal incidence, and the colour is that of its mirror reflection in daylight. They and ε are means over polarisations. The film is free-standing and has that mean ε, and the sunlight is AM1.5G. The sphere is far smaller than the wavelength, and a value for a range is a mean over photon energy.", "The lowest plasmon is taken as the first energy at which ε₁ rises through zero with an ε₂ under 2, or under 5 if that zero is sharp. The strongest peak of energy loss can lie far higher. Over 8 eV ε₁ often grazes zero, so the plasmon can be many eV wide, and another zero could have counted. Its energy hasn't been tested against measurement."], "structure": {"cell": {"a": 4.903, "c": 12.896}, "sites": [["Ta", "6c", 0, 0, 0.3748], ["V", "9d", 0.5, 0, 0.5], ["Ga", "3a", 0, 0, 0]], "relaxed_in": "r²SCAN", "starting_structure": "a calculated one from the Alexandria database"}, "values": {"unscreened_plasma_energy_of_free_electrons_eV": 3.78, "least_unscreened_plasma_energy_over_polarisations_eV": 3.7, "polarisation_of_plasmon_and_onset": "none, as they are those of the mean ε", "lowest_plasmon_eV": 20.12, "interband_onset_eV": null, "reflectance_percent": {"450 nm": 53, "550 nm": 60, "633 nm": 59, "650 nm": 59}, "permittivity_at_633_nm": {"ε1": -0.33, "ε2": 28}, "interband_ε2": {"0.5 eV": 132, "0.75 eV": 66, "1 eV": 40, "1.25 eV": 31, "1.5 eV": 29, "2 eV": 28, "3 eV": 18, "5 eV": 12}, "plasmonic_quality_−ε1/ε2_at_633_nm": 0.01, "colour_CIELAB": {"L*": 81, "a*": -1, "b*": 5, "C*": 5}, "sunlight_absorbed_by_an_opaque_piece_percent": 38, "daylight_through_a_10_nm_film_percent": 18, "width_of_hyperbolic_range_eV": 0.0, "absorption_of_a_small_sphere_in_water_um2_per_um3": {"400 to 700 nm": 12, "700 to 1350 nm": 4.5}, "mean_interband_ε2_from_800_to_2500_nm": 53}, "ground_state": {"method": "r²SCAN", "program": "dft", "energy_above_hull_meV_per_atom": 41, "magnetic_order": "none"}, "notes_on_the_results": {"notes": ["The free electrons' plasma energy is 3.78 eV (3.8 across c and 3.7 along c). The mean ε₁ first rises through zero at 1.66 eV, but with an ε₂ of 28 that is too damped to count as a plasmon. The lowest zero that is sharp, or has little loss, is the plasmon at 20.12 eV.", "The mean ε₂ of the transitions between bands is already over 1 at 0.3 eV, the lowest energy that is looked at, so no onset is given. A clear window, in which it stays under 1 just above the plasmon, is looked for only where the plasmon lies under 5 eV.", "At 633 nm, by axis, ε is −1.0 + 28i across c and 1.1 + 28i along c.", "The absorption of a small sphere of it in water has no strong, clear peak between 0.5 and 5 eV, but rises to 45 μm² per μm³ by 5 eV. The sphere's plasmon needs ε₁ near −3.5 and a small ε₂.", "From 1.31 eV to 2.00 eV, ε₁ is negative for one polarisation and positive for another, and that is the widest of several such stretches. But to count as hyperbolic it has to be larger in size than ε₂ in both, and no such range is 0.05 eV wide. Within that stretch it comes nearest at 1.56 eV, where ε is −3.2 + 31i across c and 2.6 + 25i along c."]}, "run_times": {"this_property": ["r²SCAN single point with independent-particle optics (6 atoms, 9×9×9 k-mesh, 93 bands, k·p interpolation between the k-points): 44 s on 4 vCPUs (AMD EPYC)."]}}